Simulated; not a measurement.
{"formula": "Ca6PtTe2", "space_group": "P-62m", "property": "relaxed structure and formation energy", "method": {"name": "r²SCAN+rVV10", "program": "our DFT code", "known_error": "On compounds with a large volume per atom in our tests, it missed measured formation enthalpies by 0.06 eV per atom and volumes by 1.7% on average. Its competing phases and elements may have used any of our builds. Put on one zero, their energies agreed within 0.13 meV per atom in nine of ten, but about one magnetic run in fifty ended in another state."}, "notes": ["A learned potential took the relaxation's first steps, and DFT finished it. No distortion of lower symmetry was looked for, except any that an order of spins or orbitals brings, so the crystal may be unstable against one.", "The values with spin–orbit coupling rest on a further run, with no atom moved and the spins started along c. All the others leave it out. In our tests on six compounds, our DFT code and VASP differed by 0.01 eV per atom on average in the coupling's effect on the formation energy.", "The hull is built from a list of measured and predicted phases of these elements, in the same method. Most of those were relaxed by a learned potential and then loosely by DFT, which in a few left the potential's cell as it was.", "In our tests the cohesive energies of 22 transition metals missed by 0.4 eV per atom on average, and a compound carries its elements' errors in proportion.", "The states at the Fermi level are averaged over about 0.1 eV.", "A label such as Ca1 counts that element's sites, in the structure's order.", "The formation energy is relative to fcc Ca, fcc Pt and trigonal Te.", "Our list of phases has no other structure of this formula, so none was compared."], "caution": "Some of these results are doubtful; see the notes after them.", "structure": {"cell": {"a": 8.343, "c": 4.422}, "sites": [["Ca", "3f", 0.3873, 0, 0], ["Ca", "3g", 0.7605, 0, 0.5], ["Pt", "1a", 0, 0, 0], ["Te", "2d", "1/3", "2/3", 0.5]], "relaxed_in": "r²SCAN+rVV10", "before_relaxation": {"source": "a calculated one from the Alexandria database", "space_group": "P-62m", "cell": {"a": 8.417, "c": 4.465}, "sites": [["Ca", "3f", 0.3859, 0, 0], ["Ca", "3g", 0.7616, 0, 0.5], ["Pt", "1a", 0, 0, 0], ["Te", "2d", "1/3", "2/3", 0.5]]}}, "values": {"formation_energy_eV_per_atom": -1.024, "energy_above_hull_meV_per_atom": 104, "cohesive_energy_eV_per_atom": 3.74, "band_gap_eV": 0.0, "states_at_fermi_level_per_eV_per_atom": 0.41, "unenhanced_sommerfeld_coefficient_mJ_per_K2_per_mol_of_atoms": 0.96, "density_g_per_cm3": 4.3, "volume_Å3_per_atom": 29.62, "magnetic_order": "antiferromagnetic", "kind_of_order_is_decided_in_this_method": true, "net_moment_μB_per_formula_unit": 0.0, "formation_energy_with_spin_orbit_eV_per_atom": -1.013, "band_gap_with_spin_orbit_eV": 0.0, "states_at_fermi_level_with_spin_orbit_per_eV_per_atom": 0.41, "dimensions_of_bonding": 3, "is_polar": false, "nearest_neighbours_Å": {"Ca–Pt": 2.98, "Ca–Te": 3.24}, "neighbours": {"Ca1": "1 Pt at 3.23 Å, 4 Te at 3.40 Å and 6 Ca (4 at 3.59 and 2 at 3.82 Å)", "Ca2": "2 Pt at 2.98 Å, 2 Te at 3.24 Å and 8 Ca (2 at 3.46, 4 at 3.59 and 2 at 3.82 Å)", "Pt": "9 Ca (6 at 2.98 and 3 at 3.23 Å) [tricapped trigonal prism]", "Te": "9 Ca (3 at 3.24 and 6 at 3.40 Å)"}, "lowest_mixture_of_other_formulas": [{"formula": "CaTe", "space_group": "Fm-3m", "share_of_atoms": 0.444, "formation_energy_eV_per_atom": -1.927, "structure_is_from": "the Materials Project"}, {"formula": "Ca5Pt2", "space_group": "C2/c", "share_of_atoms": 0.389, "formation_energy_eV_per_atom": -0.699, "structure_is_from": "the Materials Project"}, {"formula": "Ca", "share_of_atoms": 0.167}], "energy_above_that_mixture_meV_per_atom": 104}, "notes_on_the_results": {"notes": ["Through its 4 Te, Ca1 shares edges with 8 Ca, and corners with 16 Ca (Ca–Te–Ca 65 to 139°). Through its 2 Te, Ca2 shares edges with 2 Ca, and corners with 12 Ca (Ca–Te–Ca 65 to 139°). That count leaves out Pt.", "Only some starts reach its moments, and DFT often gives such a metal moments that the real one lacks, so this one's may not be real.", "In its magnetic order, a distortion shifts atoms by up to 0.03 Å, which is averaged out in the structure that is given."]}, "run_times": {"relaxation_and_ground_state": ["The learned potential PET-MAD, first guess at the structure, which DFT may not use (9 atoms): 11 s on 4 vCPUs (Intel Xeon).", "Our DFT code, r²SCAN+rVV10 single point, 5 runs (9 atoms): from 20 s (200 k-points, light settings) to 34 s (200 k-points, spin-polarised, light settings) on 4 vCPUs (Intel Xeon), summing to 2.3 min.", "Our DFT code, r²SCAN+rVV10 single point, 11 runs (spin-polarised): from 9 s (9 atoms, 360 k-points, light settings) to 1.9 min (18 atoms, 144 k-points, light settings) on 16 vCPUs, summing to 8.4 min.", "Our DFT code, r²SCAN+rVV10 relaxation, 5 runs (4 steps): from 15 s (9 atoms, 225 k-points) to 2.4 min (18 atoms, 198 k-points, spin-polarised) on 16 vCPUs, summing to 5.0 min.", "Our DFT code, r²SCAN+rVV10 single point with band energies (18 atoms, 198 k-points, bands at 114 k-points, spin-polarised): 2.0 min on 16 vCPUs (AMD EPYC).", "Our DFT code, r²SCAN+rVV10 single point with density of states (18 atoms, 32 k-points, 256-point k-mesh for the density of states, spin-polarised): 36 s on 16 vCPUs (AMD EPYC).", "Our DFT code, r²SCAN+rVV10+SOC single point with density of states (18 atoms, 32 k-points, 256-point k-mesh for the density of states): 81 s on 16 vCPUs (AMD EPYC).", "Together these used 4.8 vCPU-hours."]}}